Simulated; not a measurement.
{"formula": "CaZn2N2", "space_group": "P-3m1", "property": "band gap", "method": {"name": "HSE06, without phonons or spin–orbit coupling, but for the values that name the coupling", "program": "dft", "known_error": "In our tests on 150 semiconductors to which it gave 1 to 4 eV, HSE06 missed the measured gap by 0.3 eV on average, and was up to about 1 eV too narrow in ionic ones."}, "values": {"band_gap_eV": 1.89, "gap_type": "direct", "valence_top_at": "Γ", "conduction_bottom_at": "Γ", "least_direct_gap_eV": 1.89, "band_gap_with_spin_orbit_eV": 1.88}, "measured": ["Measured: band gap 1.92 eV (trigonal, isostructural to CaMg2N2, ceramic, 300 K, photoluminescence).", "Measured: band gap 1.98 eV (trigonal, isostructural to CaMg2N2, ceramic, 10 K, photoluminescence).", "Measured: band gap 1.9 eV (crystalline CaZn2N2, powder, 300 K, optical absorption)."], "structure": {"cell": {"a": 3.44, "c": 5.977}, "sites": [["Ca", "1a", 0, 0, 0], ["Zn", "2d", "1/3", "2/3", 0.3617], ["N", "2d", "1/3", "2/3", 0.7387]], "relaxed_in": "r²SCAN", "starting_structure": "a calculated one from the Materials Project"}, "ground_state": {"method": "r²SCAN", "program": "dft", "energy_above_hull_meV_per_atom": 0, "band_gap_eV": 1.13, "magnetic_order": "none"}, "notes_on_the_results": {"notes": ["The gap with spin–orbit coupling is HSE06's, less the 0.01 eV that the coupling takes from the gap in r²SCAN on this structure."]}, "run_times": {"this_property": ["HSE06 single point (5 atoms, 288 k-points): 7 s on 16 vCPUs (AMD EPYC).", "r²SCAN+SOC single point with band energies (5 atoms, 196 k-points, with a search for the band edges over many further k-points): 4 s on 16 vCPUs (AMD EPYC).", "Together these used 2.9 vCPU-minutes.", "Of these, the runs added for a study of the band edges with spin–orbit coupling (methods run: r²SCAN+SOC) used 64 vCPU-seconds.", "A calculation may also rest on runs that weren't added for it."]}}